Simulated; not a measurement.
{"series": "Core levels after adsorption of compounds of Zr on bare β-Si₃N₄(0001)", "what_changes": "the ligands", "about": "These values are gathered from the members' own records, and the series may have further members that aren't given here. A pair of members is compared in the methods that have both. The methods disagree on it if two put it in opposite orders, each by more than any stated margin, and it's otherwise too close to tell if one is within that margin. Signs are counted likewise. A percentage is null where the mean size is within the margin. Agreement between methods doesn't show that they're right.", "quantities": [{"quantity": "Zr 3d5/2 binding energy from the clean face's vacuum level, in eV", "methods_and_checks": ["Plane-wave PAW DFT in VASP 6.6.1, as the difference of total energies with and without a core hole, corrected on a surface for the hole's periodic images. Each functional takes the same structure, which r²SCAN+rVV10 in our DFT code relaxed, mostly from a learned potential's proposal. Each element's binding energies are tied to one measured line, so the functionals' agreement on their size shows little, and it's their changes between members that test them. The runs have a frozen core, and on our test molecules r²SCAN's 2p shifts of Al, Si, P and S were on average 6 to 7% larger than all-electron PySCF's, by up to 0.6 eV, and some metals' were off by as large a share or more. A small shift whose initial- and final-state parts nearly cancel can be off by a larger one. A member with unlike atoms of an element gives the sort that its note names. Unless the quantity names an element, that atom can be of another element from one member to the next, as the one that binds comes first. Outside metals each face has its own zero, its vacuum level, so a change of binding energy between faces includes that of their potentials, and spectra wouldn't show it as it stands. Members can differ in their site and coverage, and their own records have the known errors."], "members": [{"member": "ZrCl4", "note": "3d5/2 of Zr in ZrCl4, bonded to 4 Cl, and to 3 N of the surface; its own record has a doubt; its sort is unchecked against measurements. Its energy was slow to settle, probably as electrons drifted into a level that the hole pulls down, so every functional's value may include some or all of that transfer.", "r²SCAN": 187.57, "HSE06": 187.62, "PBEsol": 187.17}, {"member": "Zr(NMe2)4", "note": "3d5/2 of Zr in Zr(NMe2)4, bonded to 4 N, and to 3 N of the surface; its own record has a doubt; its sort is unchecked against measurements", "r²SCAN": 187.09, "HSE06": 187.13, "PBEsol": 186.72}, {"member": "ZrCp(NMe2)3", "note": "3d5/2 of Zr in ZrCp(NMe2)3, bonded to 3 N and C, and to 3 N of the surface; its own record has a doubt; its sort is unchecked against measurements. Its energy was slow to settle, probably as electrons drifted into a level that the hole pulls down, so every functional's value may include some or all of that transfer.", "r²SCAN": 187.16, "HSE06": 187.2, "PBEsol": 186.82}, {"member": "Zr(NEtMe)4", "note": "3d5/2 of Zr in Zr(NEtMe)4, bonded to 4 N, and to 3 N of the surface; its own record has a doubt; its sort is unchecked against measurements", "r²SCAN": 187.11, "HSE06": 187.16, "PBEsol": 186.74}], "agreement": {"margin": 0.1, "all methods": {"on_each_member's_sign": {"agree": 4, "disagree": 0}, "on_each_pair's_order": {"agree": 3, "disagree": 0, "too_close_to_tell": 3}}, "HSE06 against r²SCAN": {"on_each_member's_sign": {"agree": 4, "disagree": 0}, "on_each_pair's_order": {"agree": 3, "disagree": 0, "too_close_to_tell": 3}, "mean_difference": 0.045, "mean_absolute_difference_as_percent_of_the_mean_size": 0.0, "mean_absolute_difference_in_changes_between_members_as_percent_of_their_mean_size": 2.7}, "PBEsol against r²SCAN": {"on_each_member's_sign": {"agree": 4, "disagree": 0}, "on_each_pair's_order": {"agree": 3, "disagree": 0, "too_close_to_tell": 3}, "mean_difference": -0.37, "mean_absolute_difference_as_percent_of_the_mean_size": 0.2, "mean_absolute_difference_in_changes_between_members_as_percent_of_their_mean_size": 12.1}}}, {"quantity": "shift of the named atom's line from the free molecule's, in eV", "methods_and_checks": ["Plane-wave PAW DFT in VASP 6.6.1, as the difference of total energies with and without a core hole, corrected on a surface for the hole's periodic images. Each functional takes the same structure, which r²SCAN+rVV10 in our DFT code relaxed, mostly from a learned potential's proposal. Each element's binding energies are tied to one measured line, so the functionals' agreement on their size shows little, and it's their changes between members that test them. The runs have a frozen core, and on our test molecules r²SCAN's 2p shifts of Al, Si, P and S were on average 6 to 7% larger than all-electron PySCF's, by up to 0.6 eV, and some metals' were off by as large a share or more. A small shift whose initial- and final-state parts nearly cancel can be off by a larger one. A member with unlike atoms of an element gives the sort that its note names. Unless the quantity names an element, that atom can be of another element from one member to the next, as the one that binds comes first. Outside metals each face has its own zero, its vacuum level, so a change of binding energy between faces includes that of their potentials, and spectra wouldn't show it as it stands. Members can differ in their site and coverage, and their own records have the known errors."], "members": [{"member": "ZrCl4", "note": "3d5/2 of Zr in ZrCl4, bonded to 4 Cl, and to 3 N of the surface; counted from free ZrCl4's Zr bonded to 4 Cl; its own record has a doubt; its sort is unchecked against measurements. Its energy was slow to settle, probably as electrons drifted into a level that the hole pulls down, so every functional's value may include some or all of that transfer.", "r²SCAN": -1.78, "HSE06": -1.73, "PBEsol": -1.79}, {"member": "Zr(NMe2)4", "note": "3d5/2 of Zr in Zr(NMe2)4, bonded to 4 N, and to 3 N of the surface; counted from free Zr(NMe2)4's Zr bonded to 4 N; its own record has a doubt; its sort is unchecked against measurements", "r²SCAN": 1.87, "HSE06": 1.91, "PBEsol": 1.79}, {"member": "ZrCp(NMe2)3", "note": "3d5/2 of Zr in ZrCp(NMe2)3, bonded to 3 N and C, and to 3 N of the surface; counted from free ZrCp(NMe2)3's Zr bonded to 3 N and 5 C; its own record has a doubt; its sort is unchecked against measurements. Its energy was slow to settle, probably as electrons drifted into a level that the hole pulls down, so every functional's value may include some or all of that transfer.", "r²SCAN": 1.7, "HSE06": 1.8, "PBEsol": 1.63}, {"member": "Zr(NEtMe)4", "note": "3d5/2 of Zr in Zr(NEtMe)4, bonded to 4 N, and to 3 N of the surface; counted from free Zr(NEtMe)4's Zr bonded to 4 N; its own record has a doubt; its sort is unchecked against measurements", "r²SCAN": 1.96, "HSE06": 2.01, "PBEsol": 1.87}], "agreement": {"margin": 0.1, "all methods": {"on_each_member's_sign": {"agree": 4, "disagree": 0}, "on_each_pair's_order": {"agree": 5, "disagree": 0, "too_close_to_tell": 1}}, "HSE06 against r²SCAN": {"on_each_member's_sign": {"agree": 4, "disagree": 0}, "on_each_pair's_order": {"agree": 5, "disagree": 0, "too_close_to_tell": 1}, "mean_difference": 0.06, "mean_absolute_difference_as_percent_of_the_mean_size": 3.3, "mean_absolute_difference_in_changes_between_members_as_percent_of_their_mean_size": 1.6}, "PBEsol against r²SCAN": {"on_each_member's_sign": {"agree": 4, "disagree": 0}, "on_each_pair's_order": {"agree": 5, "disagree": 0, "too_close_to_tell": 1}, "mean_difference": -0.0625, "mean_absolute_difference_as_percent_of_the_mean_size": 3.4, "mean_absolute_difference_in_changes_between_members_as_percent_of_their_mean_size": 2.2}}}, {"quantity": "shift from the substrate's own line, of a surface atom that the species has changed, in eV", "methods_and_checks": ["Plane-wave PAW DFT in VASP 6.6.1, as the difference of total energies with and without a core hole, corrected on a surface for the hole's periodic images. Each functional takes the same structure, which r²SCAN+rVV10 in our DFT code relaxed, mostly from a learned potential's proposal. Each element's binding energies are tied to one measured line, so the functionals' agreement on their size shows little, and it's their changes between members that test them. The runs have a frozen core, and on our test molecules r²SCAN's 2p shifts of Al, Si, P and S were on average 6 to 7% larger than all-electron PySCF's, by up to 0.6 eV, and some metals' were off by as large a share or more. A small shift whose initial- and final-state parts nearly cancel can be off by a larger one. A member with unlike atoms of an element gives the sort that its note names. Unless the quantity names an element, that atom can be of another element from one member to the next, as the one that binds comes first. Outside metals each face has its own zero, its vacuum level, so a change of binding energy between faces includes that of their potentials, and spectra wouldn't show it as it stands. Members can differ in their site and coverage, and their own records have the known errors."], "members": [{"member": "ZrCl4", "note": "2p3/2 of surface Si bonded to 3 N, and to Cl of the species; its sort is unchecked against measurements", "r²SCAN": 0.77, "HSE06": 0.81, "PBEsol": 0.72}, {"member": "Zr(NMe2)4", "note": "2p3/2 of surface Si bonded to 3 N, and to N of the species; its own record has a doubt; its sort is unchecked against measurements", "r²SCAN": 0.25, "HSE06": 0.28, "PBEsol": 0.23}, {"member": "ZrCp(NMe2)3", "note": "2p3/2 of surface Si bonded to 3 N, and to N of the species; its own record has a doubt; its sort is unchecked against measurements", "r²SCAN": 0.22, "HSE06": 0.26, "PBEsol": 0.21}, {"member": "Zr(NEtMe)4", "note": "2p3/2 of surface Si bonded to 3 N, and to N of the species; its own record has a doubt; its sort is unchecked against measurements", "r²SCAN": 0.26, "HSE06": 0.29, "PBEsol": 0.24}], "agreement": {"margin": 0.1, "all methods": {"on_each_member's_sign": {"agree": 4, "disagree": 0}, "on_each_pair's_order": {"agree": 3, "disagree": 0, "too_close_to_tell": 3}}, "HSE06 against r²SCAN": {"on_each_member's_sign": {"agree": 4, "disagree": 0}, "on_each_pair's_order": {"agree": 3, "disagree": 0, "too_close_to_tell": 3}, "mean_difference": 0.035, "mean_absolute_difference_as_percent_of_the_mean_size": 9.3, "mean_absolute_difference_in_changes_between_members_as_percent_of_their_mean_size": 2.4}, "PBEsol against r²SCAN": {"on_each_member's_sign": {"agree": 4, "disagree": 0}, "on_each_pair's_order": {"agree": 3, "disagree": 0, "too_close_to_tell": 3}, "mean_difference": -0.025, "mean_absolute_difference_as_percent_of_the_mean_size": 6.7, "mean_absolute_difference_in_changes_between_members_as_percent_of_their_mean_size": 7.2}}}, {"quantity": "N 1s binding energy from the clean face's vacuum level, in eV", "methods_and_checks": ["Plane-wave PAW DFT in VASP 6.6.1, as the difference of total energies with and without a core hole, corrected on a surface for the hole's periodic images. Each functional takes the same structure, which r²SCAN+rVV10 in our DFT code relaxed, mostly from a learned potential's proposal. Each element's binding energies are tied to one measured line, so the functionals' agreement on their size shows little, and it's their changes between members that test them. The runs have a frozen core, and on our test molecules r²SCAN's 2p shifts of Al, Si, P and S were on average 6 to 7% larger than all-electron PySCF's, by up to 0.6 eV, and some metals' were off by as large a share or more. A small shift whose initial- and final-state parts nearly cancel can be off by a larger one. A member with unlike atoms of an element gives the sort that its note names. Unless the quantity names an element, that atom can be of another element from one member to the next, as the one that binds comes first. Outside metals each face has its own zero, its vacuum level, so a change of binding energy between faces includes that of their potentials, and spectra wouldn't show it as it stands. Members can differ in their site and coverage, and their own records have the known errors."], "members": [{"member": "Zr(NMe2)4", "note": "1s of N in Zr(NMe2)4, bonded to 2 C and Zr, and to Si of the surface; its own record has a doubt; its sort is unchecked against measurements", "r²SCAN": 404.64, "HSE06": 404.7, "PBEsol": 404.78}, {"member": "ZrCp(NMe2)3", "note": "1s of N in ZrCp(NMe2)3, bonded to 2 C and Zr, and to Si of the surface; its own record has a doubt; its sort is unchecked against measurements", "r²SCAN": 404.63, "HSE06": 404.7, "PBEsol": 404.77}, {"member": "Zr(NEtMe)4", "note": "1s of N in Zr(NEtMe)4, bonded to 2 C and Zr, and to Si of the surface; its own record has a doubt; its sort is unchecked against measurements", "r²SCAN": 404.51, "HSE06": 404.58, "PBEsol": 404.65}], "agreement": {"margin": 0.1, "all methods": {"on_each_member's_sign": {"agree": 3, "disagree": 0}, "on_each_pair's_order": {"agree": 2, "disagree": 0, "too_close_to_tell": 1}}, "HSE06 against r²SCAN": {"on_each_member's_sign": {"agree": 3, "disagree": 0}, "on_each_pair's_order": {"agree": 2, "disagree": 0, "too_close_to_tell": 1}, "mean_difference": 0.0667, "mean_absolute_difference_as_percent_of_the_mean_size": 0.0, "mean_absolute_difference_in_changes_between_members_as_percent_of_their_mean_size": null}, "PBEsol against r²SCAN": {"on_each_member's_sign": {"agree": 3, "disagree": 0}, "on_each_pair's_order": {"agree": 2, "disagree": 0, "too_close_to_tell": 1}, "mean_difference": 0.14, "mean_absolute_difference_as_percent_of_the_mean_size": 0.0, "mean_absolute_difference_in_changes_between_members_as_percent_of_their_mean_size": null}}}, {"quantity": "C 1s binding energy from the clean face's vacuum level, in eV", "methods_and_checks": ["Plane-wave PAW DFT in VASP 6.6.1, as the difference of total energies with and without a core hole, corrected on a surface for the hole's periodic images. Each functional takes the same structure, which r²SCAN+rVV10 in our DFT code relaxed, mostly from a learned potential's proposal. Each element's binding energies are tied to one measured line, so the functionals' agreement on their size shows little, and it's their changes between members that test them. The runs have a frozen core, and on our test molecules r²SCAN's 2p shifts of Al, Si, P and S were on average 6 to 7% larger than all-electron PySCF's, by up to 0.6 eV, and some metals' were off by as large a share or more. A small shift whose initial- and final-state parts nearly cancel can be off by a larger one. A member with unlike atoms of an element gives the sort that its note names. Unless the quantity names an element, that atom can be of another element from one member to the next, as the one that binds comes first. Outside metals each face has its own zero, its vacuum level, so a change of binding energy between faces includes that of their potentials, and spectra wouldn't show it as it stands. Members can differ in their site and coverage, and their own records have the known errors."], "members": [{"member": "Zr(NMe2)4", "note": "1s of C in Zr(NMe2)4, bonded to 3 H and N; its own record has a doubt; its sort is unchecked against measurements", "r²SCAN": 291.27, "HSE06": 291.28, "PBEsol": 291.27}, {"member": "ZrCp(NMe2)3", "note": "1s of C in ZrCp(NMe2)3, bonded to 3 H and N; the mean of 4 at 290.67 and 2 at 291.18 in r²SCAN; its own record has a doubt; its sort is unchecked against measurements", "r²SCAN": 290.84, "HSE06": 290.87, "PBEsol": 290.79}, {"member": "Zr(NEtMe)4", "note": "1s of C in Zr(NEtMe)4, bonded to 3 H and N; the mean of 1 at 290.46 and 3 at 291.20 in r²SCAN; its own record has a doubt; its sort is unchecked against measurements", "r²SCAN": 291.02, "HSE06": 291.02, "PBEsol": 291.0}], "agreement": {"margin": 0.1, "all methods": {"on_each_member's_sign": {"agree": 3, "disagree": 0}, "on_each_pair's_order": {"agree": 3, "disagree": 0}}, "HSE06 against r²SCAN": {"on_each_member's_sign": {"agree": 3, "disagree": 0}, "on_each_pair's_order": {"agree": 3, "disagree": 0}, "mean_difference": 0.0133, "mean_absolute_difference_as_percent_of_the_mean_size": 0.0, "mean_absolute_difference_in_changes_between_members_as_percent_of_their_mean_size": 7.0}, "PBEsol against r²SCAN": {"on_each_member's_sign": {"agree": 3, "disagree": 0}, "on_each_pair's_order": {"agree": 3, "disagree": 0}, "mean_difference": -0.0233, "mean_absolute_difference_as_percent_of_the_mean_size": 0.0, "mean_absolute_difference_in_changes_between_members_as_percent_of_their_mean_size": 11.6}}}]}